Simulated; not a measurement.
{"formula": "AcAgO2", "space_group": "P6_3/mmc", "property": "refractive index and optical absorption", "method": {"name": "r²SCAN by independent particles, moved to HSE06's gap, without excitons, local fields, phonons or spin–orbit coupling", "program": "dft", "known_error": "In our tests on 54 crystals with direct gaps over 1.2 eV, it missed the refractive index measured below the gap by 3% on average, while Abbe numbers were about a quarter too high, and absorption near the edge was often only half the measured."}, "notes": ["The onsets share the error of HSE06's gap. In our tests on 80 compounds of Cu or Ag, HSE06 missed the measured gap by 0.35 eV on average, and was usually too narrow.", "The remaining notes are on the crystal's structure and ground state.", "r²SCAN puts Cu's and Ag's filled d levels too high, so such a compound's gap is typically 0.8 to 1.5 eV too narrow, and can close.", "With spin–orbit coupling a gap in r²SCAN is usually too narrow, so it needn't be nearer the real one than the gap without."], "caution": "Some of these results are doubtful; see the notes after them.", "structure": {"cell": {"a": 3.991, "c": 12.311}, "sites": [["Ag", "2c", "1/3", "2/3", 0.25], ["Ac", "2a", 0, 0, 0], ["O", "4f", "1/3", "2/3", 0.0848]], "relaxed_in": "r²SCAN", "starting_structure": "a guess, made by putting other elements into another crystal's structure, and relaxing or resizing it with learned potentials"}, "values": {"refractive_index_at_long_wavelengths": 2.0, "electronic_permittivity": 3.99, "refractive_index_at_589_nm": 2.06, "refractive_index_at_589_nm_by_polarisation": {"across c": 2.08, "along c": 2.02}, "birefringence_at_long_wavelengths": 0.042, "birefringence_at_589_nm": 0.059, "abbe_number": 21, "onset_of_direct_absorption_at_1_per_μm_eV": 4.45, "onset_above_band_gap_eV": 0.5, "onset_of_direct_absorption_at_10_per_μm_eV": 4.61, "direct_absorption_at_589_nm_per_μm": 0, "efficiency_of_an_ideal_solar_cell_0.5_μm_thick_by_direct_absorption_percent": 0.0}, "ground_state": {"method": "r²SCAN", "program": "dft", "energy_above_hull_meV_per_atom": 47, "magnetic_order": "none"}, "notes_on_the_results": {"notes": ["Every transition is moved up by 1.06 eV, which makes the least direct gap 4.10 eV, as in HSE06. The band gap in HSE06 is 3.95 eV, and without phonons nothing is absorbed between the two.", "The transition across r²SCAN's least direct gap, at Γ, is forbidden or nearly so: its Kane energy 2|p|²/m is under 0.01 eV. The first transition at that point whose mean Kane energy is 1 eV or more lies 0.96 eV higher.", "Direct absorption that is under 1 per μm, but can still matter in a thick piece, begins at the least direct gap of 4.10 eV.", "Some polarisation reaches 1 per μm at 4.38 eV, and at 4.55 eV all of them do, a spread of 0.17 eV. By axis, it is first reached at 4.55 eV across c and 4.38 eV along c.", "Up to 11 eV, the mean ε₂, smoothed by 0.1 eV, has peaks of 8.0 at 5.3 eV, 3.5 at 6.8 eV and 3.8 at 9.0 eV.", "Spin–orbit coupling, which is left out, narrows the least direct gap by 0.15 eV, and may move the onsets by as much."]}, "run_times": {"this_property": ["HSE06 single point (8 atoms, 72 k-points): 6 s on 16 vCPUs (AMD EPYC).", "r²SCAN single point with independent-particle optics, 2 runs (8 atoms, 147 k-points): 16 s (1 k-point for the optics, 40 empty bands) and 4.5 min (57 empty bands, k·p interpolation between the k-points) on 4 vCPUs (Intel Xeon).", "Together these used 20 vCPU-minutes."]}}